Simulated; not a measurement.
{"formula": "LiPbMoF6", "space_group": "P-31c", "property": "relaxed structure and formation energy", "method": {"name": "r²SCAN+U (U = 2.7 eV on Mo)", "program": "dft", "known_error": "On oxides and halides with a U in our tests, it missed measured formation enthalpies by 0.03 eV per atom and volumes by 1% on average. Its competing phases and elements may have used any of our builds. Put on one zero, their energies agreed within 0.13 meV per atom in nine of ten, but about one magnetic run in fifty ended in another state."}, "notes": ["A learned potential took the relaxation's first steps, and DFT finished it. No distortion of lower symmetry was looked for, except any that an order of spins or orbitals brings, so the crystal may be unstable against one.", "The values with spin–orbit coupling rest on a further run, with no atom moved and the spins started along c. All the others leave it out. In our tests on four compounds of Pb, formation energies lay 0.12 eV per atom below measured enthalpies on average without the coupling, and 0.03 below with it.", "The hull is built from a list of measured and predicted phases of these elements, in the same method. Most of those were relaxed by a learned potential and then loosely by DFT, which in a few left the potential's cell as it was.", "The energies of the metals with a U, and of O₂, F₂ and Cl₂, each have a shift that is fitted to measured formation enthalpies.", "In our tests on fluorides of Cr and Co, the method favoured the metal's higher valence by about 0.2 eV per metal atom, which bears on the energy above the hull.", "The formation energy is relative to bcc Li, fcc Pb, Mo's fitted energy and F₂'s fitted energy.", "Our list of phases has no other structure of this formula, so none was compared.", "The gap in r²SCAN+U may be too narrow, but a U on Mo or W can also open a gap in a crystal that is really a metal.", "r²SCAN+U can choose the wrong magnetic order, or give one to a crystal that really has none."], "caution": "Some of these results are doubtful; see the notes after them.", "structure": {"cell": {"a": 5.371, "c": 10.602}, "sites": [["Li", "2c", "1/3", "2/3", 0.25], ["Pb", "2b", 0, 0, 0], ["Mo", "2d", "2/3", "1/3", 0.25], ["F", "12i", 0.0034, 0.3615, 0.1446]], "relaxed_in": "r²SCAN+U (U = 2.7 eV on Mo)", "before_relaxation": {"source": "a calculated one from the Alexandria database", "space_group": "P-31c", "cell": {"a": 5.494, "c": 10.657}, "sites": [["Li", "2c", "1/3", "2/3", 0.25], ["Pb", "2b", 0, 0, 0], ["Mo", "2d", "2/3", "1/3", 0.25], ["F", "12i", 0.0014, 0.3595, 0.1432]]}}, "values": {"formation_energy_eV_per_atom": -2.806, "energy_above_hull_meV_per_atom": 1, "band_gap_eV": 3.78, "gap_is_direct": false, "least_direct_gap_eV": 3.9, "density_g_per_cm3": 5.32, "volume_Å3_per_atom": 14.71, "magnetic_order": "ferromagnetic", "kind_of_order_is_decided_in_this_method": false, "net_moment_μB_per_formula_unit": 3.0, "formation_energy_with_spin_orbit_eV_per_atom": -2.762, "band_gap_with_spin_orbit_eV": 3.3, "dimensions_of_bonding": 3, "is_polar": false, "nearest_neighbours_Å": {"Li–F": 2.04, "Mo–F": 2.07, "Pb–F": 2.47}, "neighbours": {"Li": "6 F at 2.04 Å [LiF₆ octahedron, angles 83 to 93°]", "Pb": "6 F at 2.47 Å [PbF₆ octahedron, angles 85 to 95°]", "Mo": "6 F at 2.07 Å [MoF₆ octahedron, angles 81 to 94°]", "F": "1 Li at 2.04 Å, 1 Mo at 2.07 Å and 1 Pb at 2.47 Å"}, "shortest_distances_of_other_pairs_Å": {"Li–Mo": 3.1}, "lowest_mixture_of_other_formulas": [{"formula": "MoF3", "space_group": "R-3c", "share_of_atoms": 0.444, "formation_energy_eV_per_atom": -2.795, "structure_is_from": "the Materials Project"}, {"formula": "PbF2", "space_group": "Fm-3m", "share_of_atoms": 0.333, "formation_energy_eV_per_atom": -2.571, "structure_is_from": "the Materials Project"}, {"formula": "LiF", "space_group": "Fm-3m", "share_of_atoms": 0.222, "formation_energy_eV_per_atom": -3.182, "structure_is_from": "the Materials Project"}], "energy_above_that_mixture_meV_per_atom": 1}, "notes_on_the_results": {"notes": ["The lowest orders that were compared lie within 1 meV per magnetic atom of each other, so in this method the crystal would order only below about 10 K, if at all, unless other pairs of spins couple more strongly.", "Through its 6 F, Li shares edges with 3 Mo, and corners with 6 Pb. Through its 6 F, Pb shares corners with 6 Li and 6 Mo. Through its 6 F, Mo shares edges with 3 Li, and corners with 6 Pb.", "The magnetic order is undecided, since the lowest states are too close to rank with confidence.", "The gap depends on the order: in r²SCAN+U and on the same k-points, another state, with opposed spins and no net moment, has a gap that is 0.27 eV wider.", "Occupations of the d shells' natural orbitals, out of 1 for each spin, with U = 2.7 eV on Mo: Mo, majority 0.99 × 2, 0.98, 0.23 × 2 and minority 0.20 × 2, 0.09 × 2, 0.08.", "The band gap is indirect, from a point near k = (0.67, −0.33, 0.33) to M. Both edges of the gap belong to the majority spin. The least direct gap within one spin lies at M. Here k is in the reciprocal axes of the conventional cell."]}, "run_times": {"relaxation_and_ground_state": ["The learned potential PET-MAD, first guess at the structure, which DFT may not use (18 atoms): 9 s on 4 vCPUs (AMD EPYC).", "r²SCAN+U single point, 4 runs (spin-polarised): from 13 s (18 atoms, 32 k-points, light settings) to 25 s (36 atoms, 16 k-points, light settings) on 4 vCPUs (Intel Xeon), summing to 70 s.", "r²SCAN+U single point, 5 runs (spin-polarised): from 10 s (36 atoms, 16 k-points, light settings) to 19 s (18 atoms, 196 k-points) on 16 vCPUs (Intel Xeon), summing to 72 s.", "r²SCAN+U relaxation (18 atoms, 48 k-points, spin-polarised, 5 steps): 11 s on 16 vCPUs (Intel Xeon).", "r²SCAN+U single point (18 atoms, 32 k-points, light settings): 13 s on 4 vCPUs (Intel Xeon).", "r²SCAN+U single point with band energies, 3 runs (18 atoms, 196 k-points, spin-polarised): from 13 s (bands at 18 k-points) to 18 s (bands at 37 k-points) on 16 vCPUs (Intel Xeon), summing to 47 s.", "r²SCAN+U single point with band energies (18 atoms, 32 k-points, bands at 13 k-points, spin-polarised): 17 s on 4 vCPUs (Intel Xeon).", "r²SCAN+U+SOC single point with band energies, 2 runs (18 atoms, 32 k-points): 11 s (with a search for the band edges over many further k-points) and 22 s (bands at 13 k-points) on 16 vCPUs (Intel Xeon).", "Together these used 51 vCPU-minutes."]}}